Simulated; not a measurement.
{"formula": "Li2SbAsS4", "space_group": "Imma", "property": "orbital make-up of the electronic states", "method": {"name": "r²SCAN, with Löwdin's projections of the states", "program": "our DFT code", "known_error": "In our tests on 61 crystals, our DFT code and VASP agreed within 0.05 eV on a centre and 1 point on a share nine times in ten, but another choice of orbitals often changes a share by 10 to 60% of itself, and typically moves a centre by 0.1 eV, or by 0.3 for an early metal's d and 0.7 for a metal's p."}, "notes": ["Our DFT code projects the states on free atoms' orbitals, made orthogonal by Löwdin's method, and our own script averages over energy, so counts and shares are approximate.", "A shell's centre is the mean energy of the middle 80% of its filled states, over all its element's atoms, and its marks are the means around their 10% and 90% points. Its count includes its share of the bonds, so a formally empty shell has one too.", "Energies are from the valence-band top, and states are counted down to −17 eV. A shell may have gaps between its marks, so its centre is a mean and needn't be a level. Weight in a distant band can pull a mark far out, and the centre too.", "The shares of the highest filled and the lowest empty state are means over any states that are degenerate with them. Those within 0.3 eV can differ, since a flatter band nearby can outweigh that state.", "The rest of the states lies in shells that aren't named, such as most elements' outer s, or in no orbital, as between the atoms. Most metals' empty p shells aren't projected on, so their neighbours' counts and shares take in part of that weight.", "These states are calculated without spin–orbit coupling, which would split Sb 5p.", "The remaining notes are on the crystal's structure and ground state.", "The gap in r²SCAN is typically 20 to 30% too narrow, by our tests."], "values": {"filled_shells": {"Sb 5s": {"electrons_per_atom": 1.9, "centre_eV": -7.91, "lower_mark_eV": -13.2, "upper_mark_eV": -0.4}, "Sb 5p": {"electrons_per_atom": 2.2, "centre_eV": null, "lower_mark_eV": null, "upper_mark_eV": -2.8}, "As 4s": {"electrons_per_atom": 2.0, "centre_eV": -10.2, "lower_mark_eV": -14.7, "upper_mark_eV": -1.3}, "As 4p": {"electrons_per_atom": 2.5, "centre_eV": null, "lower_mark_eV": null, "upper_mark_eV": -3.0}, "S 3p": {"electrons_per_atom": 4.8, "centre_eV": -3.0, "lower_mark_eV": -5.9, "upper_mark_eV": -1.0}}, "shares_within_0.3_eV_of_the_valence_band_top_percent": {"S 3p": 73, "Sb 5s": 19, "As 4s": 2, "As 4p": 1, "Sb 5p": 1, "the rest": 4}, "shares_within_0.3_eV_of_the_conduction_band_bottom_percent": {"As 4p": 46, "S 3p": 18, "Sb 5p": 13, "the rest": 23}, "shares_of_the_highest_filled_state_percent": {"S 3p": 75, "Sb 5s": 19, "As 4p": 3, "the rest": 2}, "shares_of_the_lowest_empty_state_percent": {"As 4p": 49, "S 3p": 13, "Sb 5p": 10, "the rest": 27}}, "structure": {"cell": {"a": 7.501, "b": 7.644, "c": 10.695}, "sites": [["Li", "4a", 0, 0, 0], ["Li", "4c", 0.25, 0.25, 0.25], ["Sb", "4b", 0, 0, 0.5], ["As", "4d", 0.25, 0.25, 0.75], ["S", "8h", 0, 0.0114, 0.7547], ["S", "8i", 0.241, 0.25, 0.9945]], "relaxed_in": "r²SCAN", "starting_structure": "a calculated one from the Alexandria database"}, "ground_state": {"method": "r²SCAN", "program": "our DFT code", "energy_above_hull_meV_per_atom": 93, "magnetic_order": "none"}, "notes_on_the_results": {"notes": ["Part of Sb 5p lies far down, among the s bands, which pull its lower mark down to −13.2 eV, and can pull its centre too, which comes out at −5.31 eV, so neither is given as a value.", "Part of As 4p lies far down, among the s bands, which pull its lower mark down to −12.4 eV, and can pull its centre too, which comes out at −5.29 eV, so neither is given as a value."]}, "run_times": {"this_property": ["Our DFT code, r²SCAN single point with density of states (16 atoms, 4×4×4 k-mesh, 9×9×9 k-mesh for the density of states): 21 s on 16 vCPUs (Intel Xeon)."]}}